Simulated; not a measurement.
{"formula": "NiPd2Te2", "space_group": "Ibam", "property": "dilute substitutional solute", "of": {"solute": "Al"}, "method": {"name": "r²SCAN supercell, relaxed in a fixed cell and corrected for its strain", "program": "dft", "known_error": "In pure non-magnetic metals, plain r²SCAN missed 22 measured heats of solution by 0.13 eV on average and up to 0.5, 32 changes of volume by 0.6 Å³ and up to 3.8, with transition metals' the worst, and 18 bindings with a vacancy by 0.07 eV and up to 0.2, and all three heats at saturation were 0.3 to 0.7 eV too high; no compound was checked."}, "notes": ["One atom of Al took the place of one of Te or Pd or Ni in a supercell of 50 atoms that repeats every 10.1 Å, and the atoms were relaxed in the fixed cell. Each of three unlike sites was calculated.", "The values leave out spin–orbit coupling."], "values": {"replaces": "Te", "heat_of_solution_from_its_element_eV": -1.02, "chemical_potential_of_the_replaced_atom_for_that_heat_from_its_element_eV": -0.4, "heat_of_solution_at_saturation_eV": 0.96, "change_of_volume_Å3_per_solute_atom": -8.0}, "structure": {"cell": {"a": 6.36, "b": 11.462, "c": 5.123}, "sites": [["Ni", "4a", 0, 0, 0.25], ["Pd", "8j", 0.132, 0.3953, 0], ["Te", "8j", 0.2213, 0.1441, 0]], "relaxed_in": "r²SCAN", "starting_structure": "a calculated one from the Materials Project"}, "ground_state": {"method": "r²SCAN", "program": "dft", "energy_above_hull_meV_per_atom": 21, "magnetic_order": "none"}, "notes_on_the_results": {"notes": ["Its heat of solution on Te is −1.02 eV, counted from fcc Al (space group Fm-3m), so dissolving it gives off heat. By these energies the host lies above a mixture of other phases, and so can't grow in equilibrium. The conditions that those would set stand in for its growth, and of them the one that favours the solute most is taken, with a chemical potential, counted from the element at 0 K, of −0.40 eV for Te, in equilibrium with elemental Ni and solid Ni₃Te₂ (structure by analogy). The heat would be 0.17 eV on Pd and 0.32 eV on Ni, in the growth that favours each. So those differences needn't be site preferences. The Al prefers the site of Te to that of Pd by 1.21 eV where the host is grown poorest in Te, and the site of Te to that of Pd by 1.15 eV where it is poorest in Pd or Ni. At saturation the heat on Te is 0.96 eV, with chemical potentials, counted from the elements at 0 K, of −1.95 eV for Al and −0.37 eV for Te, in equilibrium with solid Ni₃Te₂ (structure by analogy), solid Ni₃Te₄ (structure by analogy) and solid Ni₅AlTe₂ (structure by analogy). That heat depends on how stable solid Ni₃Te₂, solid Ni₃Te₄ and solid Ni₅AlTe₂ really are, for which only a predicted structure was used. The higher the heat at saturation, the less dissolves. The host lies 21 meV per atom above its competing phases of other formulas, and is taken as level with them for the chemical potentials, which is a convention: setting them by the host and some of those phases could move a heat by many times that much.", "With the Al on Te, relaxing moves the nearest atoms: 2 Ni by 0.08 Å inwards on average; 5 Pd by 0.06 to 0.30 Å inwards. The Al ends 0.05 Å off the site, and as nearest neighbours has 2 Ni at 2.48 Å and 5 Pd at 2.56 to 2.74 Å. By the cell's stress and the host's bulk modulus, each atom of Al would shrink the crystal by 8.0 Å³, or 43% of a mean atom's volume. For the fixed cell's strain, 0.02 eV has been taken off its energy there. This state has no moments, and no run started with one on the solute.", "On Pd the Al would change the volume by +4.5 Å³, and has 2 Ni at 2.62 Å, 5 Pd at 2.63 to 3.36 Å and 5 Te at 2.76 to 3.11 Å. On Ni it would change the volume by +9.0 Å³, and has 2 Ni at 2.41 Å, 4 Te at 2.73 Å and 4 Pd at 2.84 to 2.88 Å.", "No site between the atoms was calculated. Each cell was relaxed again after the Al had been pushed 0.3 Å off its place, so that no symmetry could hold it. That gained no more than 0.02 eV. A lower form may still have been missed. Zero-point motion and the entropy of vibrations are left out."]}, "run_times": {"this_property": ["Choice of a supercell: 3 s on 16 vCPUs (AMD EPYC).", "r²SCAN single point, 9 runs: from 11 s (10 atoms, 750 k-points) to 2.9 min (50 atoms, 18 k-points, spin-polarised) on 16 vCPUs, summing to 12 min.", "r²SCAN relaxation in a fixed cell, 9 runs (50 atoms, 18 k-points): from 29 s (4 steps) to 3.0 min (5 steps) on 16 vCPUs, summing to 13 min.", "Together these used 6.8 vCPU-hours.", "Its runs, timed or not, include those on the perfect crystal, but not any shared ones behind its elements' energies and its competing phases."]}}